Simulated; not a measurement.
{"material": "amorphous Zr₀.₆Nb₀.₄O₂.₂ on 4H-SiC", "family": "amorphous insulators on GaN and silicon carbide", "design": {"channel": "4H-SiC", "host": "Zr", "guest": "Nb", "share": 0.4, "nitrogen": 0}, "what": "one cell of amorphous Zr₀.₆Nb₀.₄O₂.₂", "formula": "Nb12Zr18O66", "method": "Quenched from the melt with the learned potential PET-MAD, which also gave the vibrations, and relaxed with its cell in r²SCAN (our DFT code). The gap with vibrations is from one snapshot, so its difference from the gap at rest is noisy. A gap is at Γ. It passes over one filled level for every 20 anions, and up to as many empty ones that are spread over fewer than ten atoms. The optical permittivity is from r²SCAN in VASP.", "check_against_measurements": {"summary": "Barriers for holes were compared with 18 photoemission values from three groups, mostly of simple oxides on GaN. A change of insulator within one group's values was 0.63 eV off, against 1.03 eV for predicting no change, but among the metal oxides alone it was hardly better than predicting no change. Barriers for electrons failed the same check (1.6 eV off, no better than no change), and oxynitrides, the interface's own dipole and the other properties are unchecked.", "properties": {"barrier for holes": {"bar": "missed, with an error in a change of 0.63 eV, where 0.5 was allowed and predicting no change gives 1.03", "least_change_taken_as_resolved": "0.65 eV"}}, "failed": {"barrier for electrons": "an error in a change of 1.63 eV, against a bar of 0.50 and 1.60 for predicting no change"}}, "known_limit": "Against 12 measured cases on GaN and SiC, ten of this method's conduction edges were within about 0.8 eV, as often high as low. MgO's was about 3 eV too low, and that of an oxide of Al and Ti 1.5 eV too high. So a change in the barrier for electrons between insulators was no better than predicting none.", "caveats": ["By our own rule, a cell is partly crystallised if its cations' strongest Bragg peak is over half a perfect crystal's. Glassy ones have 0.15 to 0.4 of it, and some lie between.", "The hybrid's gaps of these glasses can miss those of real films by about 2 eV either way. Silica's is 9.9 eV against a measured 8.9 (Afanas'ev and Stesmans, 2000), and MgO's barriers on GaN are 2.3 eV for holes and 0.1 for electrons, against a measured 1.2 and 2.8 (Supardan and colleagues, 2019)."], "quench_ps": 13.8, "partly_crystallised": false, "density_g_cm3": 4.088, "optical_permittivity_zz": 3.798, "gap_ev": {"r2scan": 3.868, "hse06": 4.92, "dielectric_dependent_pbe0": 5.809, "dielectric_dependent_pbe0_with_vibrations": 5.683}, "cations": {"Nb": {"anions_around": 5.417, "median_bond_angstrom": 1.958}, "Zr": {"anions_around": 6.056, "median_bond_angstrom": 2.102}}, "largest_force_left_ev_angstrom": 0.045, "structure_from_learned_potential": {"lattice_angstrom": [[11.56, 0.0, 0.0], [0.0, 11.56, 0.0], [0.0, 0.0, 11.56]], "sites_fractional": [["Zr", 0.8242, 0.4966, 0.909], ["Nb", 0.2717, 0.8654, 0.9055], ["O", 0.526, 0.1421, 0.0953], ["Nb", 0.2723, 0.9821, 0.1988], ["O", 0.9195, 0.6393, 0.9186], ["O", 0.5279, 0.3755, 0.0644], ["O", 0.6474, 0.2939, 0.7116], ["Zr", 0.02, 0.0748, 0.8402], ["O", 0.1045, 0.8035, 0.5525], ["O", 0.5396, 0.8969, 0.0749], ["O", 0.307, 0.8649, 0.0771], ["O", 0.0677, 0.9622, 0.6979], ["Nb", 0.0778, 0.6366, 0.893], ["O", 0.8306, 0.7815, 0.5034], ["O", 0.765, 0.1706, 0.5396], ["O", 0.5523, 0.636, 0.0229], ["O", 0.9397, 0.1995, 0.3783], ["O", 0.137, 0.7721, 0.9534], ["O", 0.3043, 0.1116, 0.0607], ["O", 0.2293, 0.5095, 0.5792], ["Nb", 0.9551, 0.863, 0.5916], ["O", 0.4713, 0.1666, 0.5568], ["Zr", 0.7436, 0.387, 0.5946], ["O", 0.3747, 0.2795, 0.2481], ["Zr", 0.4858, 0.3004, 0.4024], ["O", 0.9343, 0.1604, 0.7158], ["Zr", 0.0153, 0.1839, 0.215], ["O", 0.9256, 0.0071, 0.5295], ["O", 0.6589, 0.5885, 0.2862], ["O", 0.8824, 0.7911, 0.7161], ["Nb", 0.2191, 0.9338, 0.614], ["Zr", 0.5843, 0.0247, 0.221], ["Zr", 0.245, 0.6696, 0.6226], ["Zr", 0.2905, 0.1478, 0.8788], ["O", 0.4232, 0.7058, 0.2203], ["O", 0.5487, 0.8859, 0.3238], ["O", 0.6494, 0.4895, 0.8729], ["Zr", 0.5794, 0.3318, 0.8736], ["O", 0.8138, 0.5229, 0.7208], ["O", 0.7339, 0.0141, 0.3262], ["O", 0.3982, 0.9762, 0.8888], ["Zr", 0.6918, 0.8779, 0.4351], ["Zr", 0.7584, 0.6722, 0.6547], ["Zr", 0.6222, 0.1179, 0.634], ["O", 0.581, 0.171, 0.324], ["O", 0.7228, 0.3465, 0.2365], ["O", 0.1428, 0.5087, 0.9608], ["Nb", 0.4017, 0.257, 0.0975], ["O", 0.6679, 0.3347, 0.4455], ["O", 0.1171, 0.2018, 0.562], ["O", 0.9927, 0.163, 0.0259], ["O", 0.627, 0.0587, 0.7958], ["O", 0.3849, 0.7278, 0.9213], ["Zr", 0.508, 0.6054, 0.8441], ["Zr", 0.3669, 0.435, 0.6456], ["O", 0.7028, 0.0296, 0.0638], ["O", 0.4031, 0.0409, 0.2581], ["O", 0.3852, 0.6124, 0.7046], ["O", 0.2594, 0.8226, 0.7464], ["O", 0.2833, 0.0588, 0.7068], ["O", 0.2525, 0.0354, 0.4934], ["Nb", 0.6447, 0.4646, 0.1739], ["O", 0.4498, 0.4371, 0.81], ["Zr", 0.4108, 0.7869, 0.3836], ["Zr", 0.0982, 0.336, 0.9888], ["O", 0.1131, 0.6377, 0.7393], ["O", 0.1735, 0.9987, 0.906], ["O", 0.131, 0.0586, 0.2318], ["O", 0.5102, 0.4463, 0.3096], ["O", 0.9442, 0.381, 0.92], ["O", 0.8689, 0.0287, 0.905], ["O", 0.3241, 0.8191, 0.5402], ["O", 0.7264, 0.2508, 0.9497], ["O", 0.8399, 0.1661, 0.1833], ["O", 0.1283, 0.2148, 0.8558], ["Zr", 0.5517, 0.0407, 0.9457], ["Nb", 0.9526, 0.188, 0.559], ["Nb", 0.8172, 0.1362, 0.0173], ["O", 0.7025, 0.5511, 0.5319], ["O", 0.3084, 0.2752, 0.7122], ["O", 0.6398, 0.9584, 0.5675], ["O", 0.323, 0.3138, 0.4844], ["O", 0.9068, 0.345, 0.5654], ["O", 0.0838, 0.3261, 0.1604], ["O", 0.4637, 0.1967, 0.896], ["Nb", 0.2851, 0.1852, 0.5747], ["Nb", 0.5639, 0.5654, 0.4258], ["O", 0.7601, 0.5076, 0.072], ["Nb", 0.4592, 0.7562, 0.0768], ["O", 0.5893, 0.7316, 0.465], ["Zr", 0.7564, 0.203, 0.3513], ["O", 0.2842, 0.3115, 0.989], ["O", 0.5046, 0.4389, 0.539], ["O", 0.4063, 0.622, 0.4368], ["O", 0.6211, 0.6936, 0.7497], ["O", 0.2698, 0.8602, 0.3051]]}, "structure_after_r2scan": {"lattice_angstrom": [[11.577, 0.053, 0.088], [0.053, 11.747, -0.15], [0.088, -0.15, 11.39]], "sites_fractional": [["Zr", 0.8261, 0.5052, 0.9069], ["Nb", 0.2717, 0.869, 0.9065], ["O", 0.5221, 0.1405, 0.0941], ["Nb", 0.2726, 0.9859, 0.2034], ["O", 0.9229, 0.6439, 0.924], ["O", 0.5311, 0.3726, 0.0687], ["O", 0.6441, 0.2886, 0.7119], ["Zr", 0.0215, 0.0739, 0.8425], ["O", 0.1091, 0.8016, 0.547], ["O", 0.5384, 0.8987, 0.0686], ["O", 0.3099, 0.8716, 0.0786], ["O", 0.0701, 0.9595, 0.6978], ["Nb", 0.0814, 0.6385, 0.8947], ["O", 0.8299, 0.7862, 0.4997], ["O", 0.7707, 0.1443, 0.5318], ["O", 0.5578, 0.6426, 0.0149], ["O", 0.9408, 0.2042, 0.3783], ["O", 0.1443, 0.7701, 0.9575], ["O", 0.3032, 0.1147, 0.0629], ["O", 0.2316, 0.5092, 0.5847], ["Nb", 0.9605, 0.8634, 0.5842], ["O", 0.4718, 0.1666, 0.5541], ["Zr", 0.7297, 0.3997, 0.6066], ["O", 0.3749, 0.2819, 0.2545], ["Zr", 0.4875, 0.2952, 0.4101], ["O", 0.9325, 0.1542, 0.7181], ["Zr", 0.0148, 0.1868, 0.2113], ["O", 0.9431, 0.0052, 0.5219], ["O", 0.6534, 0.587, 0.2855], ["O", 0.8864, 0.797, 0.7127], ["Nb", 0.2212, 0.9338, 0.6118], ["Zr", 0.5815, 0.0239, 0.2183], ["Zr", 0.2532, 0.67, 0.6199], ["Zr", 0.2914, 0.1476, 0.8807], ["O", 0.4181, 0.7044, 0.2144], ["O", 0.5456, 0.8844, 0.3157], ["O", 0.6542, 0.4844, 0.8579], ["Zr", 0.5786, 0.3318, 0.8785], ["O", 0.8211, 0.5352, 0.7167], ["O", 0.7289, 0.0098, 0.3226], ["O", 0.3973, 0.9784, 0.8861], ["Zr", 0.6884, 0.8753, 0.4283], ["Zr", 0.7645, 0.6809, 0.6535], ["Zr", 0.6221, 0.1167, 0.6277], ["O", 0.5835, 0.1732, 0.3186], ["O", 0.7323, 0.3459, 0.2446], ["O", 0.1471, 0.5093, 0.9555], ["Nb", 0.3997, 0.2562, 0.1011], ["O", 0.6683, 0.3192, 0.4613], ["O", 0.1135, 0.2051, 0.5661], ["O", 0.9869, 0.1674, 0.0217], ["O", 0.6285, 0.0565, 0.789], ["O", 0.3876, 0.7314, 0.9191], ["Zr", 0.5119, 0.6055, 0.8407], ["Zr", 0.364, 0.432, 0.6527], ["O", 0.6993, 0.0282, 0.0621], ["O", 0.4018, 0.0463, 0.2625], ["O", 0.3895, 0.6116, 0.7042], ["O", 0.2597, 0.8248, 0.7454], ["O", 0.2807, 0.0605, 0.7073], ["O", 0.2513, 0.0368, 0.4935], ["Nb", 0.6472, 0.4546, 0.1804], ["O", 0.4489, 0.4387, 0.8173], ["Zr", 0.4112, 0.7861, 0.378], ["Zr", 0.0975, 0.343, 0.9851], ["O", 0.1183, 0.6442, 0.7392], ["O", 0.1723, 0.9987, 0.9098], ["O", 0.1287, 0.062, 0.2302], ["O", 0.5172, 0.4389, 0.3175], ["O", 0.9435, 0.3889, 0.9159], ["O", 0.872, 0.0225, 0.9066], ["O", 0.3282, 0.8208, 0.539], ["O", 0.7214, 0.242, 0.9506], ["O", 0.84, 0.1573, 0.1851], ["O", 0.1288, 0.2135, 0.8583], ["Zr", 0.5519, 0.0409, 0.9405], ["Nb", 0.9458, 0.1846, 0.5606], ["Nb", 0.8142, 0.1319, 0.0172], ["O", 0.6961, 0.557, 0.5326], ["O", 0.3065, 0.2745, 0.7187], ["O", 0.629, 0.9552, 0.5615], ["O", 0.3234, 0.3127, 0.4921], ["O", 0.886, 0.3348, 0.5769], ["O", 0.0803, 0.3283, 0.1572], ["O", 0.4642, 0.1971, 0.8943], ["Nb", 0.277, 0.1863, 0.578], ["Nb", 0.5586, 0.5672, 0.4283], ["O", 0.7541, 0.5023, 0.0697], ["Nb", 0.4613, 0.7592, 0.0724], ["O", 0.5838, 0.733, 0.4562], ["Zr", 0.7576, 0.195, 0.3539], ["O", 0.2845, 0.3113, 0.9937], ["O", 0.5057, 0.441, 0.5461], ["O", 0.4016, 0.6231, 0.4392], ["O", 0.6265, 0.6962, 0.7516], ["O", 0.2708, 0.867, 0.3082]]}, "run_times": ["r²SCAN and HSE06 on the channel's crystal in our DFT code (8 atoms): 8 s on 16 vCPUs (Intel Xeon).", "melt, quench and vibrations of the glass with PET-MAD, 6 runs (96 atoms): 1,374 to 2,342 s each on 4 vCPUs (AMD EPYC).", "r²SCAN relaxation of the glass in our DFT code, 6 runs (96 atoms): 196 to 757 s each on 16 vCPUs (Intel Xeon).", "levels of the glass in our DFT code, once with HSE06 and twice with dielectric-dependent PBE0, 6 runs (96 atoms): 239 to 352 s each on 16 vCPUs (AMD EPYC, Intel Xeon).", "melt and quench of the insulator on the channel with PET-MAD, 10 runs (276 atoms): 1,049 to 2,522 s each on 16 vCPUs (AMD EPYC, Intel Xeon).", "r²SCAN relaxation of the stack in our DFT code, 10 runs (372 atoms): 208 to 604 s each on 16 vCPUs (Intel Xeon)."]}